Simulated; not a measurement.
{"formula": "Ag3NbSe2S2", "space_group": "Cmm2", "property": "point defect", "of": {"defect": "Ag vacancy", "site": ["Ag", "4c", 0.25, 0.25, 0.4981]}, "method": {"name": "HSE06 supercell at one k-point, with the atoms held where r²SCAN+rVV10 left them after a search in PBEsol, and corrected for its size", "program": "VASP 6.6.1, with our DFT code for the band gap and the permittivities, and pydefect 0.10.1 for the correction"}, "notes": ["The remaining notes are on the crystal's structure and ground state.", "r²SCAN+rVV10 puts Cu's and Ag's filled d levels too high, so such a compound's gap is typically 0.6 to 1.1 eV too narrow, and can close."], "caution": "Some of these results are doubtful; see the notes after them.", "structure": {"cell": {"a": 8.347, "b": 8.773, "c": 6.051}, "sites": [["Ag", "2a", 0, 0, 0], ["Ag", "4c", 0.25, 0.25, 0.4981], ["Nb", "2a", 0, 0, 0.4995], ["Se", "4d", 0.2452, 0, 0.7348], ["S", "4e", 0, 0.2163, 0.2748]], "relaxed_in": "r²SCAN+rVV10", "starting_structure": "a calculated one from the Open Quantum Materials Database"}, "values": {"host_band_gap_eV": 2.28, "stable_charges": [0, -1], "further_charges_may_be_stable": true, "transition_levels": [{"charges": "0/-1", "above_valence_band_eV": null, "below_conduction_band_eV": null}]}, "ground_state": {"method": "r²SCAN+rVV10", "program": "our DFT code", "energy_above_hull_meV_per_atom": 60, "magnetic_order": "none"}, "notes_on_the_results": {"notes": ["Charges from +1 to −1 were calculated, in a supercell of 48 atoms whose images lie 10.7 Å apart. There, at one mean-value k-point, away from Γ, VASP relaxed six defect structures with PBEsol, and then, with r²SCAN+rVV10, the best at each charge that the defect held. A relaxation stops, often at its first step in the second functional, once it is predicted to gain under 4 meV more in the first or 8 meV in the second, and that gain is counted. One that runs out of steps may have up to 50 meV left. The size correction (after Kumagai and Oba) uses a static permittivity of 5.5 to 5.7 by axis. Of two sites it is on the one that is lowest at a charge of −1, by 0.02 eV in PBEsol. Its other charges were started only there, and on another site its levels may differ.", "VASP then ran HSE06 on two of the defect's structures and on the perfect cell, with the atoms held. Those are the states that were stable in r²SCAN or might become so, and the hybrid hasn't tested any other charge. The valence-band top is the perfect cell's highest level, moved by r²SCAN's step from its k-point to the true top, and the gap of 2.3 eV is HSE06's by our DFT code.", "As the Fermi level rises through the gap, the defect's charge goes from 0 to −1. (0/−1) isn't settled: at a charge of 0, no state was found that holds its hole, but with a calculated band mass of 0.7 free-electron masses that would be bound too tightly for a hydrogen-like model. It isn't known whether the defect can turn positive.", "Counting from the valence-band top, the study from r²SCAN+rVV10's energies, in the same gap, has (0/−1) not settled.", "At a charge of −1, its 2 nearest S (at first 2.50 Å away) move about 0.15 Å inwards, its 2 nearest Se (at first 2.62 Å away) move about 0.15 Å inwards, and its 2 nearest Nb (at first 3.03 Å away) move by under 0.05 Å on average.", "In HSE06 some of the charge is in a band at a charge of 0, so that state is left out.", "These further numbers aren't settled. A state at a charge of 0 isn't counted, since some of the charge is in a band. If it is counted, then by HSE06's own states, at 0 and −1, (0/−1) lies 0.25 eV above the valence-band top. The energy of so spread a hole depends on the cell. At its one k-point, the perfect crystal's highest filled level lies 0.12 eV below the valence-band top, and the hole gains up to 0.10 eV by exchange with itself."], "on_the_method": {"known_error": "This sort of defect wasn't checked systematically, but donors' levels deeper than 0.1 eV were 0.3 eV from measured ones on average, and anion vacancies' 0.5 eV."}}, "run_times": {"this_property": ["Our DFT code, r²SCAN single point, 2 runs (8 atoms): 8 s (48 k-points) and 15 s (180 k-points) on 4 vCPUs (AMD EPYC).", "Our DFT code, r²SCAN single point with band energies, 3 runs (8 atoms, 48 k-points): from 15 s (bands at 7 k-points) to 20 s (bands at 70 k-points) on 4 vCPUs (AMD EPYC), summing to 52 s.", "Our DFT code, HSE06 single point with band energies (8 atoms, 54 k-points, bands at 4 k-points): 70 s on 16 vCPUs (AMD EPYC).", "Our DFT code, r²SCAN single point with band energies (8 atoms, 108 k-points, bands at 4 k-points): 11 s on 4 vCPUs (AMD EPYC).", "Our DFT code, r²SCAN DFPT Γ-point phonons, permittivity and Born charges with their ground state (8 atoms, 105 k-points, further k-points of its own for the field's response): 35 s on 16 vCPUs (AMD EPYC).", "pydefect, finite-size charge corrections, 7 runs: 2 to 3 s each on 4 vCPUs, summing to 15 s.", "Its runs, timed or not, include those on the perfect crystal, and the semilocal search for the defect's structures."]}}